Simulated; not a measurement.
{"formula": "Ag5Au2Te4", "space_group": "C2/m", "property": "plasma frequency and Fermi velocity", "method": {"name": "r²SCAN+rVV10", "program": "The DFT code and BoltzTraP2 26.3.1", "known_error": "In our tests on 28 metals, its plasma frequencies missed the measured ones by 13% in the median and were mostly too high, most of all in the magnets Fe and FeSn, at 1.7 and 2.6 times the measured."}, "notes": ["BoltzTraP2 interpolated the bands from 558 irreducible k-points. The sums over the Fermi surface are at 300 K, without spin–orbit coupling. The plasma frequency is Drude's, unscreened. All electrons are taken to have one mean free path λ, which isn't calculated. Correlations that make electrons heavier are left out."], "values": {"plasma_frequency_eV": 2.03, "rms_fermi_velocity_1e5_m_per_s": 3.88, "resistivity_times_mean_free_path_1e-16_ohm_m2": 49.5, "lowest_plasma_frequency_eV": 0.83, "highest_plasma_frequency_eV": 2.97, "resistivity_times_mean_free_path_along_best_axis_1e-16_ohm_m2": 24.5, "resistivity_times_mean_free_path_along_worst_axis_1e-16_ohm_m2": 232}, "structure": {"cell": {"a": 16.215, "b": 4.341, "c": 8.99, "beta": 116.16}, "sites": [["Ag", "2a", 0, 0, 0], ["Ag", "4i", 0.3117, 0, 0.0678], ["Ag", "4i", 0.3974, 0, 0.4217], ["Au", "4i", 0.0694, 0, 0.7581], ["Te", "4i", 0.2306, 0, 0.7252], ["Te", "4i", 0.463, 0, 0.759]], "relaxed_in": "r²SCAN+rVV10", "starting_structure": "a calculated one from the Alexandria database"}, "ground_state": {"method": "r²SCAN+rVV10", "program": "dft", "energy_above_hull_meV_per_atom": 83, "magnetic_order": "none"}, "notes_on_the_results": {"notes": ["The plasma frequency is 2.97 eV along b, 1.70 at 9° from a and 0.83 at 9° from the normal to the ab plane, with a root mean square of 2.03. On their own k-mesh, these sums have 0.27 states per eV and atom at the Fermi level.", "The resistivity times λ is 24.5 × 10⁻¹⁶ Ω m² along b, 64.9 at 7° from a and 232 at 7° from the normal to the ab plane, with a harmonic mean of 49.5."]}, "run_times": {"this_property": ["r²SCAN+rVV10 single point with band energies, 5 runs (11 atoms, 200 k-points): from 14 s (bands at 239 k-points) to 59 s (bands at 320 k-points) on 16 vCPUs, summing to 2.9 min.", "BoltzTraP2, band interpolation and Boltzmann transport, 3 runs (11 atoms, 5 bands): from 4 s (558 irreducible k-points) to 7 s (239 irreducible k-points) on 4 vCPUs (AMD EPYC), summing to 18 s.", "Together these used 47 vCPU-minutes."]}}